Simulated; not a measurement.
{"formula": "Y3Zn2Si4", "space_group": "C2/m", "property": "plasma frequency and Fermi velocity", "method": {"name": "r²SCAN", "program": "The DFT code and BoltzTraP2 26.3.1", "known_error": "In our tests on 28 metals, its plasma frequencies missed the measured ones by 13% in the median and were mostly too high, most of all in the magnets Fe and FeSn, at 1.7 and 2.6 times the measured."}, "notes": ["BoltzTraP2 interpolated the bands from 353 irreducible k-points. The sums over the Fermi surface are at 300 K, without spin–orbit coupling. The plasma frequency is Drude's, unscreened. All electrons are taken to have one mean free path λ, which isn't calculated. Correlations that make electrons heavier are left out."], "structure": {"cell": {"a": 10.704, "b": 4.067, "c": 8.05, "beta": 100.4}, "sites": [["Y", "2a", 0, 0, 0], ["Y", "4i", 0.3341, 0, 0.3295], ["Zn", "4i", 0.3904, 0, 0.7211], ["Si", "4i", 0.0592, 0, 0.3915], ["Si", "4i", 0.2803, 0, 0.9458]], "relaxed_in": "r²SCAN", "starting_structure": "a calculated one from the Alexandria database"}, "values": {"plasma_frequency_eV": 3.53, "rms_fermi_velocity_1e5_m_per_s": 6.11, "resistivity_times_mean_free_path_1e-16_ohm_m2": 25.2, "lowest_plasma_frequency_eV": 3.16, "highest_plasma_frequency_eV": 3.88, "resistivity_times_mean_free_path_along_best_axis_1e-16_ohm_m2": 22.2, "resistivity_times_mean_free_path_along_worst_axis_1e-16_ohm_m2": 30.2}, "ground_state": {"method": "r²SCAN", "program": "dft", "energy_above_hull_meV_per_atom": 0, "magnetic_order": "none"}, "notes_on_the_results": {"notes": ["The plasma frequency is 3.88 eV at 20° from c, 3.51 along b and 3.16 at 10° from [101], with a root mean square of 3.53. On their own k-mesh, these sums have 0.24 states per eV and atom at the Fermi level.", "The resistivity times λ is 22.2 × 10⁻¹⁶ Ω m² at 17° from c, 24.6 along b and 30.2 at 17° from the normal to the bc plane, with a harmonic mean of 25.2."]}, "run_times": {"this_property": ["r²SCAN single point with band energies, 3 runs (9 atoms, 240 k-points): from 5 s (bands at 132 k-points) to 7 s (bands at 320 k-points) on 16 vCPUs (AMD EPYC), summing to 18 s.", "BoltzTraP2, band interpolation and Boltzmann transport, 2 runs (9 atoms): 4 s (3 bands, 132 irreducible k-points) and 4 s (4 bands, 353 irreducible k-points) on 4 vCPUs (AMD EPYC).", "Together these used 5.3 vCPU-minutes."]}}